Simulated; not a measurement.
{"formula": "Ti4VRu5", "space_group": "P4/mmm", "property": "magnetic moments under pressure", "method": {"name": "r²SCAN, from cells of slightly less and more volume with the shape and atoms relaxed, at 0 K", "program": "dft", "known_error": "In our tests of r²SCAN on three strongly magnetic metals, the net moment's fall with pressure was within 12% of the measured one in two of them, but three times too small in YFe₂, and in 29 crystals whose d ln m/d ln V was 1 or more, another meta-GGA found no magnetic order in half, and typically differed by a factor of two in the rest."}, "caution": "The crystal's structure or ground state is in some doubt; see the notes after the results.", "structure": {"cell": {"a": 3.054, "c": 15.225}, "sites": [["Ti", "2g", 0, 0, 0.198], ["Ti", "2g", 0, 0, 0.3994], ["V", "1a", 0, 0, 0], ["Ru", "1d", 0.5, 0.5, 0.5], ["Ru", "2h", 0.5, 0.5, 0.0971], ["Ru", "2h", 0.5, 0.5, 0.2982]], "relaxed_in": "r²SCAN", "starting_structure": "a calculated one from the Alexandria database"}, "values": {"log_moment_slope_with_log_volume": 5.95, "hydrostatic_bulk_modulus_GPa": 232}, "ground_state": {"method": "r²SCAN", "program": "dft", "energy_above_hull_meV_per_atom": 13, "magnetic_order": "antiferromagnetic"}, "notes_on_the_results": {"notes": ["With 2% less and more volume (steps of 0.02 in ln V), and the shape and atoms relaxed, in the same magnetic order, the pressure changes by +4.85 and −4.45 GPa, which is a bulk modulus of 232 GPa. Each 1% of volume changes a by 0.34% and c by 0.31%.", "The integral of the spin density's size, which is 0.09 μB per atom, changes by −12.70% when squeezed and by +11.10% when stretched, so d ln m/d ln V is 5.95.", "The remaining notes are on the crystal's structure and ground state.", "DFT often gives a metal weak moments that the real one lacks, so this one's may not be real."]}, "run_times": {"this_property": ["r²SCAN relaxation in a fixed cell, 5 runs (20 atoms, 320 k-points, spin-polarised): from 2.9 min (2 steps) to 7.7 min (3 steps) on 16 vCPUs, summing to 31 min.", "r²SCAN relaxation in a fixed cell (20 atoms, 320 k-points, spin-polarised, 3 steps): 13 min on 32 vCPUs (AMD EPYC).", "r²SCAN relaxation in a fixed cell, with its SCF unconverged (20 atoms, 320 k-points, spin-polarised): 10 min on 16 vCPUs (Intel Xeon).", "Together these used 18 vCPU-hours."]}}